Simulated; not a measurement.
{"material": "amorphous SiO₂/largely crystalline HfO₂ with an oxide layer of 50% Ga and 50% Nb", "family": "dipole layers between amorphous silica and largely crystalline hafnia", "design": {"dopant": "Ga", "codopant": "Nb", "share": 50}, "added_cations_1e14_per_cm2": {"Ga": 3.63, "Nb": 3.63}, "method": "Learned potentials made this structure. NEP89 quenched the two films, and PET-MAD relaxed them, and then, with every mass set to 25 u, melted the middle of the stack at 5000 K, held it at 3200 K for 4.5 ps, cooled it to 1400 K in 9 ps and then to 100 K, and relaxed it. r²SCAN at 500 eV (PAW, Γ point, dipole correction) then relaxed it for up to 12 steps, towards 0.12 eV/Å. Atoms tagged 0 stayed where the potentials put them, and those tagged 2 moved as one body. The undoped stacks' and crystalline oxides' values were calculated beforehand in the DFT code, with the same PAW files. A threshold shift is the vacuum step of a blank, which is the same stack with a layer of HfO₂, less this stack's.", "check_against_measurements": "This method missed its check: for six elements, differences between mean shifts were 0.32 V off, where 0.25 was allowed and predicting no change gives 0.44. That supports a large change's direction, and not its size. The other quantities are unchecked. No measured shift was compared for Ga. No measured shift was compared for Nb.", "limits": "There is no silicon channel, gate metal or fixed charge, and the layer was put at the interface by hand. The potentials have no explicit long-range electrostatics. PET-MAD's energies favour large dipoles more than r²SCAN's do, so it probably exaggerates differences between layers. The slab's free faces can set its gap. The melt's height is fixed by an assumed volume for each oxide, which the added thickness mostly repeats.", "note": "This is one small glass. Its step scatters from glass to glass by 0.6 to 1.2 V, depending on the layer, so only the mean of many is a prediction. A state's shares are as the DFT code divides it among the atoms, and another division would give other shares.", "zero_of_the_shifts": "The blank only adds HfO₂ to HfO₂, which should shift nothing, yet its vacuum step lies 0.26 ± 0.05 V from that of the stack with no layer, for an unknown cause. So the zero of these shifts is unsure by about that much, and those from the blank were mostly more negative than the measured ones. This layer's mean shift is negative from the blank and positive from the stack with no layer, so the calculation doesn't show which way it moves a threshold.", "threshold_shift_of_all_cells_V": {"mean": -0.053, "standard_error": 0.07, "cells": 127, "mean_from_the_stack_with_no_layer": 0.209}, "r2SCAN": {"vacuum_step_hafnia_less_silica_eV": -1.616, "slab_gap_eV": 3.363, "highest_filled_state_shares": {"O": 0.94, "Si": 0.0, "Hf": 0.05, "Ga": 0.0, "Nb": 0.0}, "lowest_empty_state_shares": {"O": 0.35, "Si": 0.0, "Hf": 0.04, "Ga": 0.03, "Nb": 0.58}, "threshold_shift_V": -0.209, "largest_force_left_eV_per_angstrom": 0.087, "dopants": {"Ga": {"effective_coordination_number": 3.85, "oxygen_bond_angstrom": 1.843, "share_of_its_oxygens_on_Si": 0.13, "share_of_its_oxygens_on_Hf": 0.47}, "Nb": {"effective_coordination_number": 4.36, "oxygen_bond_angstrom": 1.903, "share_of_its_oxygens_on_Si": 0.11, "share_of_its_oxygens_on_Hf": 0.63}}, "Si_O_Si_bridges": 46, "oxygens_on_one_Si": 4, "O_O_bonds": 0}, "structure_from_the_learned_potentials": {"cell_angstrom": [10.5, 10.5, 29.0], "elements": "O Si O O O O O O Si Si O O O Si O O O Si O O Si O O O Si Si O Si Si Si Si O O O O O O Si Si O Si O Si O O O O O Si Si O O O Si O O O Si O O Si O Si O O Si Si O O O O O Hf O O O Hf O O O O O O O O O Hf O Hf O O O O O O O Hf O O O O O Hf O Hf O O O Hf O Hf Hf Hf O O O Hf O Hf Hf O O O Hf Hf O Hf O Hf O O Hf O O O Hf O Hf Hf Hf O Hf O O O Ga Nb O O O O O Ga Nb O O O O Ga O Ga Nb O O O O O Nb", "tags": "110000110001111101010001101100011000100010010101110001001001010101101000212111222211222212122122111221111212222212121111211221222122111112122111111111111111111111111111", "positions_angstrom": [[10.263, 4.174, 11.888], [0.775, 1.179, 9.2], [7.84, 9.416, 5.584], [8.157, 5.403, 7.374], [1.144, 0.239, 5.831], [3.814, 4.537, 5.572], [6.456, 8.848, 10.294], [6.586, 0.963, 9.709], [5.002, 1.686, 6.107], [2.759, 5.348, 6.534], [5.724, 2.92, 5.361], [3.81, 1.577, 11.527], [4.295, 10.204, 9.667], [3.259, 0.2, 10.807], [7.563, 4.765, 11.492], [6.181, 6.828, 12.046], [7.448, 3.324, 8.882], [9.147, 5.131, 11.236], [1.737, 1.59, 7.953], [1.086, 2.279, 12.887], [8.158, 5.497, 5.746], [0.932, 2.723, 5.633], [3.029, 6.828, 5.953], [9.331, 5.088, 9.637], [9.686, 8.152, 11.62], [9.995, 9.21, 8.637], [9.84, 8.55, 10.073], [0.954, 3.131, 11.523], [6.322, 9.556, 6.15], [4.019, 7.942, 6.569], [8.679, 4.283, 8.424], [5.465, 5.708, 9.86], [9.608, 6.561, 11.79], [1.177, 5.092, 6.433], [6.14, 9.698, 7.768], [0.122, 8.522, 5.588], [9.652, 3.438, 17.588], [4.744, 5.787, 8.431], [5.435, 4.437, 5.815], [9.903, 0.354, 8.686], [6.036, 5.365, 11.357], [5.652, 0.36, 5.49], [0.051, 3.935, 6.211], [4.954, 4.272, 11.996], [9.838, 3.474, 7.606], [4.901, 3.094, 9.785], [8.956, 8.503, 7.624], [1.778, 0.322, 10.156], [1.918, 9.114, 12.977], [6.134, 2.364, 9.01], [4.578, 7.365, 8.005], [5.369, 8.294, 5.737], [9.338, 4.465, 5.257], [6.68, 8.385, 11.842], [8.583, 6.984, 5.346], [2.973, 9.179, 6.478], [0.362, 2.4, 10.18], [1.333, 9.26, 6.435], [5.412, 1.902, 7.652], [2.463, 3.722, 11.141], [9.041, 8.372, 6.002], [5.917, 9.257, 12.919], [1.845, 1.586, 6.334], [8.263, 8.65, 12.185], [5.596, 4.886, 7.378], [4.013, 3.167, 11.152], [5.882, 10.026, 9.341], [3.397, 1.702, 5.924], [3.035, 9.532, 11.907], [3.217, 5.222, 8.117], [0.969, 8.95, 7.992], [6.674, 5.241, 5.117], [6.443, 7.795, 23.457], [1.725, 7.583, 18.628], [10.399, 6.056, 23.83], [9.512, 6.191, 20.242], [7.938, 9.38, 18.319], [9.443, 2.422, 20.164], [2.341, 9.552, 23.878], [5.146, 9.544, 23.827], [2.66, 4.297, 22.054], [10.44, 4.308, 21.867], [4.061, 9.479, 20.137], [6.577, 0.68, 17.914], [2.342, 6.047, 23.871], [7.916, 0.798, 22.066], [6.442, 0.796, 23.454], [7.588, 9.549, 23.883], [10.042, 4.374, 19.628], [10.447, 0.799, 21.87], [9.599, 5.952, 16.461], [10.392, 2.56, 23.821], [2.666, 0.797, 22.062], [2.685, 9.078, 16.377], [5.197, 7.789, 21.868], [7.918, 7.802, 22.072], [2.794, 9.358, 18.51], [9.17, 0.613, 18.221], [6.574, 9.531, 19.807], [5.189, 4.294, 21.861], [2.336, 2.552, 23.872], [3.742, 0.728, 18.187], [5.213, 0.851, 19.748], [9.277, 9.501, 20.181], [5.168, 4.232, 16.474], [10.448, 7.813, 21.878], [4.366, 7.687, 17.973], [7.912, 4.303, 22.06], [3.78, 6.046, 22.344], [7.583, 2.549, 23.872], [9.03, 6.052, 22.356], [1.192, 4.301, 23.45], [2.944, 5.86, 18.441], [5.195, 0.791, 21.866], [1.376, 9.648, 20.0], [5.145, 6.04, 23.822], [5.546, 7.689, 19.833], [1.231, 0.101, 17.657], [0.096, 7.916, 19.841], [6.112, 7.219, 16.626], [5.141, 2.547, 23.819], [9.683, 8.186, 18.066], [1.931, 6.482, 16.414], [1.198, 7.802, 23.46], [1.193, 0.801, 23.455], [3.868, 6.196, 20.186], [3.782, 9.548, 22.349], [7.588, 6.045, 23.881], [9.026, 2.552, 22.347], [1.257, 5.102, 19.084], [10.398, 9.56, 23.841], [3.776, 2.548, 22.342], [4.188, 2.526, 20.207], [7.012, 7.511, 18.348], [6.571, 6.14, 20.51], [8.023, 2.276, 18.488], [6.699, 2.284, 19.963], [6.438, 4.296, 23.449], [0.158, 0.718, 19.62], [9.034, 9.552, 22.361], [2.666, 7.8, 22.065], [6.087, 4.356, 19.988], [5.0, 8.36, 15.293], [7.936, 4.303, 19.058], [9.489, 3.697, 14.762], [0.26, 7.304, 16.801], [2.581, 2.208, 17.514], [4.502, 2.35, 16.282], [0.455, 8.767, 12.4], [6.931, 5.43, 15.977], [6.515, 0.786, 14.733], [1.405, 2.274, 18.969], [6.056, 1.386, 16.292], [3.222, 7.564, 15.43], [2.498, 7.752, 13.728], [9.952, 0.881, 15.131], [5.242, 4.995, 18.251], [0.069, 8.658, 15.576], [0.284, 2.41, 14.483], [4.396, 5.966, 15.786], [6.388, 9.527, 14.63], [0.814, 10.311, 15.74], [1.832, 10.262, 14.116], [7.059, 3.035, 16.724], [7.303, 8.828, 16.187], [1.633, 2.069, 15.894], [3.097, 4.028, 17.397], [8.7, 4.405, 16.252]]}, "structure_after_r2SCAN": {"cell_angstrom": [10.5, 10.5, 29.0], "elements": "O Si O O O O O O Si Si O O O Si O O O Si O O Si O O O Si Si O Si Si Si Si O O O O O O Si Si O Si O Si O O O O O Si Si O O O Si O O O Si O O Si O Si O O Si Si O O O O O Hf O O O Hf O O O O O O O O O Hf O Hf O O O O O O O Hf O O O O O Hf O Hf O O O Hf O Hf Hf Hf O O O Hf O Hf Hf O O O Hf Hf O Hf O Hf O O Hf O O O Hf O Hf Hf Hf O Hf O O O Ga Nb O O O O O Ga Nb O O O O Ga O Ga Nb O O O O O Nb", "tags": "110000110001111101010001101100011000100010010101110001001001010101101000212111222211222212122122111221111212222212121111211221222122111112122111111111111111111111111111", "positions_angstrom": [[10.262, 4.215, 11.875], [0.765, 1.19, 9.197], [7.84, 9.416, 5.584], [8.157, 5.403, 7.374], [1.144, 0.239, 5.831], [3.814, 4.537, 5.572], [6.404, 8.822, 10.28], [6.58, 0.944, 9.706], [5.002, 1.686, 6.107], [2.759, 5.348, 6.534], [5.724, 2.92, 5.361], [3.806, 1.548, 11.553], [4.271, 10.195, 9.681], [3.234, 0.187, 10.823], [7.545, 4.733, 11.487], [6.17, 6.798, 12.042], [7.448, 3.324, 8.882], [9.118, 5.143, 11.232], [1.737, 1.59, 7.953], [0.975, 2.284, 12.894], [8.158, 5.497, 5.746], [0.932, 2.723, 5.633], [3.029, 6.828, 5.953], [9.313, 5.099, 9.636], [9.601, 8.175, 11.608], [9.995, 9.21, 8.637], [9.796, 8.539, 10.059], [0.918, 3.128, 11.52], [6.322, 9.556, 6.15], [4.019, 7.942, 6.569], [8.679, 4.283, 8.424], [5.445, 5.683, 9.863], [9.521, 6.584, 11.798], [1.177, 5.092, 6.433], [6.14, 9.698, 7.768], [0.122, 8.522, 5.588], [9.267, 3.406, 17.571], [4.744, 5.787, 8.431], [5.435, 4.437, 5.815], [9.903, 0.354, 8.686], [6.019, 5.338, 11.354], [5.652, 0.36, 5.49], [0.051, 3.935, 6.211], [4.934, 4.249, 11.996], [9.838, 3.474, 7.606], [4.898, 3.059, 9.798], [8.956, 8.503, 7.624], [1.764, 0.342, 10.158], [1.81, 9.126, 12.969], [6.139, 2.351, 9.012], [4.578, 7.365, 8.005], [5.369, 8.294, 5.737], [9.338, 4.465, 5.257], [6.613, 8.371, 11.83], [8.583, 6.984, 5.346], [2.973, 9.179, 6.478], [0.334, 2.415, 10.166], [1.333, 9.26, 6.435], [5.412, 1.902, 7.652], [2.448, 3.675, 11.157], [9.041, 8.372, 6.002], [5.791, 9.206, 12.891], [1.845, 1.586, 6.334], [8.184, 8.684, 12.166], [5.596, 4.886, 7.378], [4.002, 3.132, 11.159], [5.857, 10.018, 9.338], [3.397, 1.702, 5.924], [2.96, 9.529, 11.926], [3.217, 5.222, 8.117], [0.969, 8.95, 7.992], [6.674, 5.241, 5.117], [6.039, 7.775, 23.44], [1.348, 7.558, 18.618], [9.995, 6.036, 23.813], [9.134, 6.173, 20.226], [7.565, 9.368, 18.318], [9.06, 2.4, 20.148], [1.937, 9.532, 23.86], [4.742, 9.524, 23.809], [2.256, 4.277, 22.036], [10.036, 4.288, 21.85], [3.674, 9.453, 20.123], [6.21, 0.66, 17.901], [1.938, 6.026, 23.854], [7.511, 0.778, 22.049], [6.037, 0.775, 23.436], [7.183, 9.528, 23.866], [9.654, 4.356, 19.616], [10.042, 0.779, 21.853], [9.291, 5.897, 16.425], [9.988, 2.539, 23.804], [2.261, 0.777, 22.045], [2.393, 9.057, 16.369], [4.792, 7.769, 21.851], [7.514, 7.782, 22.055], [2.414, 9.331, 18.495], [8.797, 0.599, 18.205], [6.182, 9.522, 19.796], [4.785, 4.274, 21.843], [1.931, 2.531, 23.855], [3.382, 0.682, 18.156], [4.829, 0.836, 19.73], [8.884, 9.467, 20.158], [4.832, 4.2, 16.48], [10.044, 7.793, 21.86], [4.005, 7.648, 17.959], [7.508, 4.283, 22.043], [3.376, 6.026, 22.326], [7.179, 2.528, 23.855], [8.626, 6.032, 22.339], [0.788, 4.28, 23.433], [2.559, 5.828, 18.42], [4.791, 0.771, 21.848], [0.982, 9.632, 19.971], [4.741, 6.02, 23.805], [5.155, 7.681, 19.821], [0.873, 0.062, 17.605], [-0.295, 7.897, 19.819], [5.794, 7.179, 16.638], [4.736, 2.527, 23.802], [9.323, 8.164, 18.029], [1.605, 6.469, 16.408], [0.794, 7.782, 23.443], [0.788, 0.781, 23.438], [3.476, 6.169, 20.168], [3.377, 9.528, 22.332], [7.184, 6.025, 23.864], [8.621, 2.532, 22.33], [0.862, 5.076, 19.038], [9.993, 9.54, 23.824], [3.372, 2.528, 22.325], [3.764, 2.475, 20.178], [6.646, 7.495, 18.367], [6.187, 6.141, 20.52], [7.644, 2.26, 18.467], [6.31, 2.277, 19.939], [6.034, 4.276, 23.431], [-0.224, 0.708, 19.601], [8.63, 9.532, 22.344], [2.262, 7.78, 22.048], [5.739, 4.362, 19.998], [4.712, 8.309, 15.267], [7.575, 4.286, 19.061], [9.192, 3.624, 14.724], [-0.08, 7.276, 16.784], [2.23, 2.177, 17.52], [4.149, 2.325, 16.29], [0.346, 8.827, 12.382], [6.606, 5.399, 15.974], [6.17, 0.744, 14.726], [1.028, 2.236, 18.956], [5.694, 1.356, 16.273], [2.924, 7.532, 15.44], [2.306, 7.723, 13.696], [9.712, 0.804, 14.959], [4.905, 4.957, 18.254], [-0.197, 8.616, 15.533], [0.031, 2.38, 14.424], [4.073, 5.942, 15.816], [6.099, 9.48, 14.634], [0.552, 10.268, 15.677], [1.687, 10.255, 14.123], [6.71, 3.008, 16.694], [6.984, 8.802, 16.215], [1.294, 2.051, 15.894], [2.742, 3.995, 17.408], [8.377, 4.361, 16.194]]}, "run_times": ["melt and quench of 2 cells with the learned potential PET-MAD, 64 runs (168 atoms): 3,096 to 5,842 s each on 4 vCPUs (AMD EPYC, Intel Xeon).", "r²SCAN relaxation, 127 runs (168 atoms): 116 to 860 s each on 16 vCPUs (AMD EPYC, Intel Xeon).", "HSE06 single point, 4 runs (168 atoms): 423 to 811 s each on 16 vCPUs (AMD EPYC, Intel Xeon)."]}